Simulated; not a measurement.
{"material": "amorphous In₆₆Sn₂₀Mg₁₄ oxide", "nominal_atomic_percent": {"In": 26.09, "Mg": 5.53, "O": 60.47, "Sn": 7.91}, "how_its_cells_were_made": "The learned potential PET-MAD-S 1.6 cooled 6 melts of about 100 atoms (starting temperature 3000 to 4100 K) at 66 to 91 K/ps, with its pressure corrected to DFT's, to 45% of their starting temperature, and then to 300 K in a few ps. VASP, in r²SCAN+rVV10 without spin, then relaxed each glass's atoms and volume at 0 K. Springs kept the hot anions from pairing. So fast a quench leaves more disorder than a real glass has, and the composition may really crystallise or unmix.", "cell": "Number 4 of 6. One cell's values scatter about the glass's.", "atoms_in_the_cell": {"In": 26, "Mg": 5, "O": 60, "Sn": 8}, "structure": {"method": "A learned potential's quench, last relaxed in r²SCAN+rVV10 by our DFT code.", "cubic_cell_side_angstrom": 10.847, "positions_angstrom": {"In": [[6.25, 8.68, 1.38], [10.0, 2.63, 9.37], [0.93, 8.65, 8.53], [3.76, 3.5, 9.69], [4.94, 5.19, 6.45], [0.29, 10.56, 0.53], [1.87, 4.17, 7.06], [6.86, 3.82, 9.53], [7.49, 3.26, 4.11], [9.91, 8.37, 2.8], [4.14, 9.3, 7.02], [8.85, 5.09, 1.54], [6.15, 0.25, 4.17], [7.31, 6.42, 4.59], [9.64, 0.78, 3.79], [4.14, 6.88, 9.44], [2.79, 10.58, 4.09], [5.65, 2.47, 1.65], [1.77, 7.43, 5.67], [9.31, 5.66, 8.38], [3.21, 4.54, 4.02], [9.06, 9.2, 6.09], [8.01, 1.4, 6.91], [9.45, 8.0, 10.63], [4.63, 1.85, 6.75], [2.05, 7.49, 2.03]], "Mg": [[9.97, 6.49, 5.34], [4.75, 7.81, 4.06], [6.77, 7.15, 7.48], [5.63, 0.95, 9.69], [8.2, 0.76, 0.94]], "O": [[2.85, 9.42, 2.34], [5.44, 2.73, 8.53], [2.85, 2.46, 7.98], [3.79, 1.52, 10.52], [5.24, 4.31, 0.06], [4.39, 0.18, 8.21], [8.43, 3.08, 8.12], [4.34, 1.0, 2.68], [3.82, 3.49, 5.77], [5.21, 10.21, 0.29], [10.83, 4.75, 1.0], [9.69, 0.14, 7.0], [0.73, 7.37, 3.78], [1.62, 0.99, 1.67], [0.73, 0.06, 4.69], [5.27, 7.08, 0.39], [9.14, 2.47, 5.23], [8.84, 7.86, 4.48], [8.41, 6.2, 6.61], [5.39, 8.41, 8.58], [7.79, 9.56, 0.14], [7.24, 0.44, 8.67], [5.72, 9.34, 3.27], [0.19, 4.33, 8.65], [1.94, 3.51, 10.84], [2.77, 7.86, 7.94], [1.93, 10.35, 7.36], [1.0, 2.6, 5.86], [7.03, 4.28, 2.11], [0.35, 5.14, 5.86], [2.8, 5.17, 8.8], [6.45, 1.86, 5.62], [10.83, 8.04, 6.63], [9.56, 10.41, 2.1], [8.08, 7.49, 9.11], [6.26, 6.9, 2.85], [7.27, 1.53, 2.82], [0.62, 1.34, 8.64], [0.35, 8.45, 1.15], [5.69, 5.61, 8.32], [0.01, 6.82, 9.44], [5.63, 7.15, 5.77], [7.3, 9.04, 7.03], [4.42, 3.9, 2.52], [8.71, 7.17, 1.53], [8.58, 4.77, 10.21], [2.93, 5.75, 5.82], [3.27, 8.72, 5.12], [6.28, 4.67, 4.93], [2.5, 6.6, 0.17], [1.43, 3.85, 3.28], [10.32, 9.63, 9.63], [2.2, 10.16, 10.36], [10.12, 2.59, 2.86], [4.32, 0.18, 5.46], [8.17, 10.64, 4.82], [6.86, 1.97, 0.06], [9.14, 5.03, 3.87], [3.64, 6.42, 2.98], [10.09, 1.7, 0.34]], "Sn": [[0.79, 2.86, 1.54], [10.65, 3.71, 4.55], [7.17, 9.35, 9.01], [1.19, 5.32, 10.21], [5.27, 5.56, 1.73], [3.5, 0.02, 1.08], [2.56, 0.72, 8.97], [0.62, 0.82, 6.61]]}}, "density": {"method": "The volume that VASP's r²SCAN+rVV10 gave after the learned potential's quench.", "known_error": "It was 4% from the measured density (root mean square) in 45 oxide glasses and dense films.", "g_per_cm3": 6.53}, "thermal_conductivity": {"method": "Calculated by the harmonic theory of Allen and Feldman, in r²SCAN+rVV10 without spin, by our plane-wave PAW DFT code. That relaxed the cell's atoms again at its volume, to 0.003 eV/Å, and found its force constants by perturbation theory, at 500 eV and Γ. They were interpolated to 4×4×4 wavevectors, with the long-ranged forces of the Born charges. A mode's diffusivity sums its couplings to the others by the heat flux, and we gave that sum's delta function a Gaussian's standard deviation of 1.1 meV, which is four spacings of the lower half of the modes. The modes have Bose–Einstein statistics, and the structure is frozen at every temperature. Anharmonicity, the long free paths of sound waves, any electrons' heat and a film's interfaces are left out.", "known_error": "It usually reads low, and it failed its check on films. For about 55 bulk oxide glasses at room temperature, it gave a median 0.8 of the measured value, and 0.65 to 1.1 for eight in ten. About a quarter of those were measured as diffusivities, which we multiplied by our own heat capacities. For 19 oxide and nitride films the median was 0.8 too, but that range was 0.5 to 1.6, and it predicted the changes between one laboratory's films no better than assuming none. In–Zn and In–Ga–Zn oxides read 0.45 to 0.75, and no oxide of Hf or Zr could be checked. Other temperatures are nearly unchecked, and the cold values can be much lower still, as Si₃N₄'s was at 100 K.", "at_300_k_w_per_m_k": 0.814, "along_x_y_and_z_at_300_k_w_per_m_k": [0.821, 0.798, 0.822], "by_temperature_w_per_m_k": {"100 K": 0.444, "150 K": 0.589, "200 K": 0.692, "250 K": 0.764, "300 K": 0.814, "400 K": 0.873, "500 K": 0.905, "600 K": 0.924}}, "dielectric_response": {"method": "Perturbation theory in r²SCAN+rVV10 by our DFT code, on a shifted 2×2×2 mesh, with the ions' part from the harmonic modes at Γ. One soft mode can dominate that part in a cell.", "known_error": "These weren't themselves checked against measurements. In 356 oxide cells both constants were a median 2% above those of a method in VASP, whose static constant erred by about 25% against measured oxides. That one was 1.6 to 1.8 times too high for five of nine films with much La or Zr, and only 0.4 to 0.6 of the four highest measured constants, those of Nb₂O₅, SrTa₂O₆, LaLuO₃ and a bismuth borate.", "electronic_dielectric_constant": 4.35, "static_dielectric_constant": 17.9, "mean_born_charges_e": {"In": 3.29, "Mg": 2.06, "O": -2.12, "Sn": 3.92}}, "run_times": ["r²SCAN+rVV10 relaxation, perturbation theory with a field and Allen–Feldman sums in our DFT code (99 atoms): 763 s on 16 vCPUs (AMD EPYC)."]}